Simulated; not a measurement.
{"formula": "Tm2CdS4", "space_group": "Fd-3m", "property": "relaxed structure and ground state", "method": {"name": "vdW-DF2", "program": "VASP 6.6.1", "in_general": "The crystal is relaxed with density functional theory in VASP, a plane-wave PAW code, using vdW-DF2, a nonlocal van der Waals functional, with spin. DFT starts from a learned potential's guess (PET-MAD or PET-OMat) where that lies near the starting structure, and from the starting structure too where the guess goes far. A few collinear magnetic orders are tried wherever a moment survives, and the relaxation keeps the starting symmetry unless such an order lowers it. All this is at 0 K, for perfectly ordered crystals, without zero-point energy, spin–orbit coupling or a Hubbard U. VASP gives the energies, forces and stresses, and our own optimiser moves the atoms and the cell, with the stress corrected for the finite cutoff.", "caveats": ["Tm's empty 4f level may really lie below the conduction band, and narrow the gap.", "Holding 4f in the core can leave false steps in formation energy against La and Lu, which keep it in the valence. We haven't measured them in vdW-DF2. A frozen 4f shell overstates the lanthanides' contraction. In our r²SCAN tests against measured cells, insulators' volumes were typically 2% too large with Pr or Nd and 1 to 2% too small with Dy to Tm, against 0.5% too large with Y, La or Lu.", "Our PAW files hold the 4f electrons of Tm in the core, as those of a trivalent ion, so its 4f moments and levels are left out unless a method treats that shell by name."]}, "notes": ["Tm is calculated as trivalent, with its 4f electrons held in the core, so their moment and levels are left out."], "structure": {"origin_choice": 2, "cell": {"a": 11.398}, "sites": [["Tm", "16c", 0, 0, 0], ["Cd", "8b", 0.375, 0.375, 0.375], ["S", "32e", 0.2412, 0.2412, 0.2412]], "relaxed_in": "vdW-DF2", "starting_structure": "a calculated one from the Materials Project", "before_relaxation": {"space_group": "Fd-3m", "origin_choice": 2, "cell": {"a": 11.115}, "sites": [["Tm", "16c", 0, 0, 0], ["Cd", "8b", 0.375, 0.375, 0.375], ["S", "32e", 0.242, 0.242, 0.242]]}}, "values": {"volume_Å3_per_atom": 26.45, "density_g_per_cm3": 5.19, "formation_energy_eV_per_atom": -1.843, "band_gap_eV": 1.2, "least_direct_gap_eV": 1.2, "magnetic_order_without_4f_moments": "none"}, "notes_on_the_results": {"notes": ["Relaxed Tm₂CdS₄: space group Fd-3m, 14 atoms in the primitive cell, 26.45 Å³ per atom, 5.19 g/cm³", "Neighbours: Tm has 6 S at 2.75 Å [TmS₆ octahedron, angles 86 to 94°]. Cd has 4 S at 2.64 Å [CdS₄ tetrahedron]. S has 1 Cd at 2.64 Å and 3 Tm at 2.75 Å.", "Formation energy: −1.843 eV per atom, from hcp Tm (space group P6_3/mmc), hcp Cd (space group P6_3/mmc) and orthorhombic S₈ (space group Fddd).", "Holding 4f in the core can leave false steps in formation energy against La and Lu, which keep it in the valence. We haven't measured them in vdW-DF2. A frozen 4f shell overstates the lanthanides' contraction. In our r²SCAN tests against measured cells, insulators' volumes were typically 2% too large with Pr or Nd and 1 to 2% too small with Dy to Tm, against 0.5% too large with Y, La or Lu. Tm's empty 4f level may really lie below the conduction band, and narrow the gap.", "Magnetism: no moments survive from a start with parallel spins. Tm's 4f moment is left out, since its 4f electrons are held in the core.", "Band gap (vdW-DF2): 1.20 eV, direct, at Γ."]}, "run_times": {"this_calculation": ["The learned potential PET-OMat, first guess at the structure, which DFT may not use (14 atoms): 7 s on 4 vCPUs (AMD EPYC).", "VASP, vdW-DF2 single point, 2 runs (14 atoms): 66 s (16 k-points, spin-polarised, light settings) and 84 s (4×4×4 k-mesh) on 16 vCPUs (AMD EPYC).", "The learned potential PET-OMat, finite-difference Hessian to precondition DFT's relaxation (14 atoms): 12 s on 4 vCPUs (AMD EPYC).", "VASP, vdW-DF2 relaxation (14 atoms, 16 k-points, 3 steps): 2.5 min on 16 vCPUs (AMD EPYC).", "VASP, vdW-DF2 single point with band energies (14 atoms, 3×3×3 k-mesh, bands at 24 k-points): 63 s on 16 vCPUs (AMD EPYC).", "Together these used 98 vCPU-minutes."]}}